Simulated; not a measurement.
{"formula": "Al7BN8", "space_group": "Cm", "property": "a dopant's or impurity's charge states, levels and formation energy", "of": {"defect": "Gd on B's site"}, "series": ["Guests on B's site in Al7BN8 (Cm)", "Gd on B's site in different crystals"], "results": {"r²SCAN": {"method": {"name": "r²SCAN supercell at one k-point, searched from several starting structures in PBEsol, corrected for its size, and set against HSE06's band edges, with the energies of the states that are stable or nearly so from a larger supercell of 240 atoms, with the 4f electrons of Gd held in the core, as many as Gd³⁺ has", "program": "VASP 6.6.1 for the supercells and the alignment of the band edges, and our DFT code for the host's permittivities, gap in HSE06 and competing phases, with our own scripts for the search, the relaxations and the size correction", "known_error": "As it's run here, against 16 measured levels of s and p elements on a site (12 in Si or Ge), this method was 0.09 eV off on average, or 7% of the gap (34% at worst), where guessing mid-gap is 31% off. That passed our mark. It gave no value for 2 more. The tests of the method as it's run here weren't blind: the calculation, and our rules for which values count, were refined after results on those cases had been seen, though nothing was fitted to them. Any level at which the 4f shell of Gd gains or loses an electron is missing, and so is any charge that needs one. Localised holes have come out as much as 0.8 eV too deep, which for Zn in Ga₂O₃ was 108% of the measured depth. Formation energies were checked only for 8 interstitial 3d metals in Si, and were 0.43 eV (16%) from measured ones on average, and mostly too low.", "formation_energies": "They are VASP's, all raised by 0.18 eV, which is our DFT code's difference from it on single points at a charge of 0, each with its own elements. That is because VASP's PAW files here are lighter."}, "values": {"host_band_gap_in_HSE06_eV": 5.08, "stable_charges": [1, 0], "further_charges_may_be_stable": true, "transition_levels": [{"charges": "+1/0", "rests_on": "the carrier's orbital in the distorted cell without it, which avoids self-interaction", "above_valence_band_eV": 0.19, "below_conduction_band_eV": 4.9, "kind": "hole localised at the defect"}], "formation_energy_with_fermi_level_at_valence_band_top_eV": {"0": -0.88}, "formation_energy_with_fermi_level_in_mid_gap_eV": -0.88, "growth_for_these_energies": {"favours_the_defect": "most", "chemical_potentials_from_elements_at_0_K_eV": {"Gd": -1.4, "B": -0.47}, "in_equilibrium_with": ["the phases into which the crystal would decompose, in its place", "solid BN from the Materials Project", "solid GdBN₂ from the Materials Project"]}, "unpaired_electrons_outside_4f_shells": {"+1": 1, "0": 0}, "capture_of_a_carrier": {"charge_before": 1, "captures": "electron", "zero_phonon_line_eV": 4.9, "relaxation_energy_eV": 0.63, "mean_phonon_energy_meV": 81, "huang_rhys_factor": 7.7, "classical_barrier_to_nonradiative_capture_eV": 7.23, "emission_peak_if_radiative_eV": 4.27, "emission_width_at_300_K_eV": 0.56}}, "bader_charges": {"method": "Bader's partition of r²SCAN's density in our DFT code, on VASP's structures and spins, in units of e. They are usually much smaller than formal charges.", "doubt": "For this defect, or for many in silicon, our DFT code warned of the partition, or left some electrons in basins without a nucleus. So all these charges may be far off.", "by_the_cell's_charge": {"0": {"guest": 1.9, "atom_that_it_replaces": 2.16, "nearest_neighbours": [{"element": "N", "count": 4, "mean_charge": -2.35, "in_the_perfect_crystal": -2.41}]}, "−2": {"guest": 1.88, "atom_that_it_replaces": 2.16, "nearest_neighbours": [{"element": "N", "count": 4, "mean_charge": -2.35, "in_the_perfect_crystal": -2.41}]}}}, "second_code": {"method": "Our DFT code repeated the stable states in r²SCAN as single points on VASP's structures and spins, with its own PAW files and its own energies of the elements. It then searched each for a lower electronic state, with the spin free and the atoms held. The structures, the band edges, any change in a larger supercell and any hydrogen-like estimate are taken from the first calculation, so those aren't checked. For a localised carrier only the closed shell at its structure was repeated, since its energy is taken from that.", "levels_above_valence_band": {"(+1/0)": {"VASP_eV": 0.19, "dft_eV": 0.17, "difference_as_percent_of_the_gap": -0.3}}, "formation_energy_from_the_elements_in_mid_gap": {"VASP_eV": -1.98, "dft_eV": -1.8, "difference_as_percent": 9.0}, "search_by_charge": {"0": "It found no state more than 0.05 eV lower.", "−2": "It found no state more than 0.05 eV lower."}}}, "HSE06": {"method": {"name": "HSE06 supercell at one k-point, with the atoms relaxed from where r²SCAN left them after a search in PBEsol, and corrected for its size, with r²SCAN's changes of energy in a larger supercell of 240 atoms, with the 4f electrons of Gd held in the core, as many as Gd³⁺ has", "program": "Our DFT code, after the semilocal runs in VASP 6.6.1, with our own scripts for the search, the relaxations and the size correction", "known_error": "As it's run here, against 18 measured levels of s and p elements on a site (13 in Si or Ge), this method was 0.08 eV off on average, or 9% of the gap (36% at worst), and mostly too high, where guessing mid-gap is 32% off. That passed our mark. The tests of the method as it's run here weren't blind: the calculation, and our rules for which values count, were refined after results on those cases had been seen, though nothing was fitted to them. Any level at which the 4f shell of Gd gains or loses an electron is missing, and so is any charge that needs one. It usually binds a localised hole less deeply than the study in r²SCAN does."}, "values": {"host_band_gap_eV": 5.04, "stable_charges": null, "transition_levels": [{"charges": "0/-2", "above_valence_band_eV": null, "below_conduction_band_eV": null}]}}, "DD-RSH-CAM": {"method": {"name": "DD-RSH-CAM supercell at one k-point, with the atoms relaxed from where r²SCAN left them after a search in PBEsol, and corrected for its size, with r²SCAN's changes of energy in a larger supercell of 240 atoms, with the 4f electrons of Gd held in the core, as many as Gd³⁺ has", "program": "Our DFT code, after the semilocal runs in VASP 6.6.1, with our own scripts for the search, the relaxations and the size correction", "known_error": "As it's run here, against 16 measured levels of s and p elements on a site (13 in Si or Ge), this method was 0.10 eV off on average, or 10% of the gap (42% at worst), and mostly too high, where guessing mid-gap is 31% off. That passed our mark. It gave no value for 2 more. The tests of the method as it's run here weren't blind: the calculation, and our rules for which values count, were refined after results on those cases had been seen, though nothing was fitted to them. Any level at which the 4f shell of Gd gains or loses an electron is missing, and so is any charge that needs one. Localised holes have come out over 1 eV too deep, which for Li in MgO is over 150% of the measured depth."}, "values": {"host_band_gap_eV": 5.89, "stable_charges": null, "transition_levels": [{"charges": "+1/0", "above_valence_band_eV": 0.37, "below_conduction_band_eV": 5.52}, {"charges": "0/-2", "above_valence_band_eV": null, "below_conduction_band_eV": null}]}}}, "formation_energy_from_the_elements_in_mid_gap": {"about": "The guest comes from its element at 0 K, and any atom that it replaces returns to its own, so no compound limits their chemical potentials. The Fermi level is in the middle of HSE06's gap, and each method has its own lowest charge there. The elements have r²SCAN's structures and magnetic orders in each method, but for weak moments and moves worth under 0.05 eV, and any change that r²SCAN found in a larger supercell is added in each. Unless it's noted otherwise, the r²SCAN and rev-vdW-DF2 values are VASP's, shifted by our DFT code's difference from it on single points in r²SCAN. The HSE06 value comes from the same code and supercells as its levels, with no dispersion forces. The rev-vdW-DF2 value comes from single points in VASP on r²SCAN's structures and spins, at each charge within 0.5 eV of the lowest in r²SCAN. HSE06's and rev-vdW-DF2's formation energies haven't been checked against measurements. The 4f electrons of Gd are held in the core, in the metal too, which may move all these values alike by some tenths of an eV.", "r²SCAN": {"program": "VASP, shifted towards our DFT code", "charge": 0, "energy_eV": -1.8}, "HSE06": {"program": "our DFT code", "charge": 0, "energy_eV": -1.78, "by_charge_with_fermi_level_at_valence_band_top_eV": {"0": -1.78}}, "rev-vdW-DF2": {"program": "VASP, shifted towards our DFT code", "charge": 0, "energy_eV": -1.27}, "agreement": {"on_the_sign": "they agree", "spread_eV": 0.53, "spread_as_percent_of_the_mean_size": 33}}, "explaining_quantities": {"about": "These are for the first supercell, and the charges that came out stable, except those whose energy is only an estimate. Each functional relaxes from the last one's structure, and stops once it's predicted to gain under 8 meV more (16 in r²SCAN, after its first step), so distances may be a few hundredths of an Å off its own minimum, or still the last one's. One k-point can split bonds that should be equal, by as much as 6% for a soft centre in a narrow gap, and so a splitting of that size doesn't show a real distortion. A guest's move off its site may be false too. Orbitals are Kohn–Sham ones at the supercell's one k-point, which misses the band edges, and count from that functional's own valence-band top with no correction for the cell's charge, so they aren't transition levels. The nearest atoms needn't all be bonded.", "host_band_edges_on_r²SCAN's_structure_with_the_mean_potentials_aligned": {"r²SCAN": {"valence_band_top_eV": 0.0, "conduction_band_bottom_eV": 4.35}, "HSE06": {"valence_band_top_eV": -0.65, "conduction_band_bottom_eV": 4.43}}, "host_static_permittivity_in_r²SCAN_principal_values": [8.9, 9.5, 9.6], "r²SCAN": {"moments_and_shares": "within VASP's atomic spheres", "nearest_atoms_of_the_replaced_atom_Å": {"N": [1.63, 1.68, 1.71, 1.71]}, "by_charge": {"+1": {"nearest_atoms_Å": {"N": [2.2, 2.21, 2.21, 2.31]}, "guest_off_its_site_Å": 0.12, "largest_move_of_a_host_atom_Å": 0.58, "percent_of_the_trapped_carrier_on_the_guest": 19}, "0": {"nearest_atoms_Å": {"N": [2.2, 2.21, 2.21, 2.23]}, "guest_off_its_site_Å": 0.17, "largest_move_of_a_host_atom_Å": 0.57, "the_cell's_moment_μB": 0, "highest_filled_orbital": {"eV": -0.16, "percent_on_the_guest": 4}, "lowest_empty_orbital": {"eV": 4.99, "percent_on_the_guest": 33}}, "-2": {"is_settled": false, "nearest_atoms_Å": {"N": [2.2, 2.21, 2.22, 2.24]}, "guest_off_its_site_Å": 0.14, "largest_move_of_a_host_atom_Å": 0.57, "the_cell's_moment_μB": 0, "highest_filled_orbital": {"eV": 2.91, "percent_on_the_guest": 0}, "lowest_empty_orbital": {"eV": 4.94, "percent_on_the_guest": 59}}}}, "HSE06": {"moments_and_shares": "Hirshfeld's and Voronoi's, in our DFT code", "nearest_atoms_of_the_replaced_atom_Å": {"N": [1.63, 1.68, 1.71, 1.71]}, "by_charge": {"0": {"is_settled": false, "nearest_atoms_Å": {"N": [2.22, 2.23, 2.23, 2.24, 2.76]}, "guest_off_its_site_Å": 0.17, "largest_move_of_a_host_atom_Å": 0.6, "the_cell's_moment_μB": 0, "highest_filled_orbital": {"eV": -0.19, "percent_on_the_guest": 1}, "lowest_empty_orbital": {"eV": 5.67}}, "-2": {"is_settled": false, "nearest_atoms_Å": {"N": [2.2, 2.22, 2.23, 2.24]}, "guest_off_its_site_Å": 0.14, "largest_move_of_a_host_atom_Å": 0.59, "the_cell's_moment_μB": 0, "highest_filled_orbital": {"eV": 3.09, "percent_on_the_guest": 0}, "lowest_empty_orbital": {"eV": 5.63, "percent_on_the_guest": 23}}}}, "DD-RSH-CAM": {"moments_and_shares": "Hirshfeld's and Voronoi's, in our DFT code", "nearest_atoms_of_the_replaced_atom_Å": {"N": [1.63, 1.68, 1.71, 1.71]}, "by_charge": {"+1": {"is_settled": false, "nearest_atoms_Å": {"N": [2.21, 2.22, 2.22, 2.34]}, "guest_off_its_site_Å": 0.13, "largest_move_of_a_host_atom_Å": 0.59, "the_cell's_moment_μB": 1, "moment_on_the_guest_μB": 0.07, "highest_filled_orbital": {"eV": -0.24, "percent_on_the_guest": 0}, "lowest_empty_orbital": {"eV": 1.86, "percent_on_the_guest": 8}}, "0": {"is_settled": false, "nearest_atoms_Å": {"N": [2.23, 2.24, 2.24, 2.25, 2.77]}, "guest_off_its_site_Å": 0.16, "largest_move_of_a_host_atom_Å": 0.6, "the_cell's_moment_μB": 0, "highest_filled_orbital": {"eV": -0.21, "percent_on_the_guest": 1}, "lowest_empty_orbital": {"eV": 6.6}}, "-2": {"is_settled": false, "nearest_atoms_Å": {"N": [2.21, 2.23, 2.24, 2.25]}, "guest_off_its_site_Å": 0.14, "largest_move_of_a_host_atom_Å": 0.59, "the_cell's_moment_μB": 0, "highest_filled_orbital": {"eV": 3.32, "percent_on_the_guest": 0}, "lowest_empty_orbital": {"eV": 6.57, "percent_on_the_guest": 24}}}}}, "structure": {"host": {"relaxed_in": "r²SCAN", "relaxed_by": "our DFT code", "cell": {"a": 9.766, "b": 6.092, "c": 7.183, "beta": 132.7}, "sites": [["Al", "2a", 0, 0, 0], ["Al", "2a", 0.0951, 0, 0.6771], ["Al", "2a", 0.5158, 0, 0.004], ["Al", "4b", 0.2637, 0.2519, 0.5113], ["Al", "4b", 0.3422, 0.2447, 0.1726], ["B", "2a", 0.5887, 0, 0.6741], ["N", "2a", 0.3234, 0, 0.0039], ["N", "2a", 0.4203, 0, 0.671], ["N", "2a", 0.7938, 0, 0.9766], ["N", "2a", 0.9055, 0, 0.6749], ["N", "4b", 0.0727, 0.2707, 0.5221], ["N", "4b", 0.1504, 0.2458, 0.1743]], "starting_structure": "an ordered model of a disordered alloy, made by putting other elements into a structure from the Materials Project or the Crystallography Open Database and relaxing it with the learned potential PET-OMat"}, "defect_in_r²SCAN": {"supercell_vectors_Å": [[9.766, 0.0, 0.005], [4.883, -9.137, 0.003], [-0.018, 0.0, -10.558]], "the_16_nearest_atoms_from_the_guest_by_charge_Å": {"+1": [["N", 0.54, 0.0, 2.13], ["N", 0.64, 1.86, -1.0], ["N", 0.65, -1.86, -1.0], ["N", -2.31, 0.0, 0.05], ["N", 2.79, 0.0, 0.06], ["Al", 2.38, 0.0, 1.92], ["Al", 2.48, 1.63, -0.87], ["Al", 2.48, -1.63, -0.87], ["Al", -0.05, -1.6, -2.7], ["Al", -0.05, 1.6, -2.7], ["Al", -0.05, -3.19, 0.05], ["Al", -0.06, 3.19, 0.05], ["Al", -2.57, 0.0, 1.92], ["Al", -2.65, 1.63, -0.85], ["Al", -2.66, -1.62, -0.85], ["Al", -0.06, -1.6, 2.82]], "0": [["N", 0.51, 0.0, 2.14], ["N", 0.6, 1.86, -1.02], ["N", 0.6, -1.87, -1.02], ["N", -2.23, 0.0, 0.03], ["N", 2.77, 0.0, 0.05], ["Al", 2.35, 0.0, 1.91], ["Al", 2.44, 1.62, -0.88], ["Al", 2.44, -1.63, -0.88], ["Al", -0.12, 1.6, -2.7], ["Al", -0.12, -1.61, -2.69], ["Al", -0.12, 3.18, 0.03], ["Al", -0.12, -3.19, 0.03], ["Al", -2.63, 0.0, 1.83], ["Al", -2.69, 1.56, -0.83], ["Al", -2.69, -1.57, -0.83], ["Al", -0.12, 1.59, 2.81]], "-2, not settled": [["N", 0.57, 0.04, 2.12], ["N", 0.62, 1.87, -1.02], ["N", 0.63, -1.85, -1.07], ["N", -2.23, 0.03, -0.02], ["N", 2.81, 0.02, 0.0], ["Al", 2.42, 0.02, 1.87], ["Al", 2.47, -1.59, -0.95], ["Al", 2.46, 1.64, -0.91], ["Al", -0.1, 1.61, -2.71], ["Al", -0.09, -3.16, 0.0], ["Al", -2.61, 0.03, 1.79], ["Al", -0.09, -1.58, -2.74], ["Al", -0.07, -1.56, 2.78], ["Al", -2.67, -1.55, -0.88], ["Al", -2.66, 1.59, -0.87], ["Al", -0.08, 1.65, 2.78]]}}}, "notes": {"on all the methods": ["Charges from +2 to −2 were calculated, in a supercell of 96 atoms whose images lie 9.8 Å apart. There, at one mean-value k-point, away from Γ, VASP relaxed 45 defect structures with PBEsol, and then, with r²SCAN, the best at each charge that the defect held. A relaxation stops, often at its first step in the second functional, once it is predicted to gain under 4 meV more in the first or 8 meV in the second (16 after its first step), and that gain is counted. One that runs out of steps may have up to 50 meV left. The size correction (after Kumagai and Oba) uses a static permittivity of 8.9 to 9.6 by axis. Of the structures in PBEsol, 20 began from random distortions, at charges of 0, −1 and −2. Where PBEsol left other forms near the best there, the lowest few were relaxed in r²SCAN too. Last, one in PBEsol began from the best structure of a nearby charge. That stage found no clearly lower state that is counted.", "An electron that might trap itself beside it wasn't sought.", "This Gd has its usual valence at a charge of 0, so at −2 the last electrons may be trapped on the host's atoms beside it.", "Only the nearest neighbours are listed, so longer bonds may be left out.", "Every value leaves out spin–orbit coupling, which in r²SCAN hardly changes the host's gap.", "The host was relaxed with its symmetry kept. On a coarser k-mesh that both codes took, VASP's gap with the supercell's PAW files differs from our DFT code's in HSE06 by −0.005 eV (−0.1%), and in DD-RSH-CAM by −0.019 eV (−0.3%).", "DD-RSH-CAM's share of exact exchange comes from the electronic permittivity in r²SCAN, and wasn't made self-consistent. Fitted to the screening in the random-phase approximation on r²SCAN's bands, its inverse range is 1.45 Å⁻¹.", "The search can still miss a lower structure. In 91 settled defects of a random sample, twelve further random starting structures at each charge that they held lowered the least energy at some Fermi level by over 0.1 eV in 11, in r²SCAN's first supercell. The median of those falls was 0.4 eV (17% of the gap), and the largest 1.9 eV. Counting unstable charges too, 27 of 424 states fell by over 0.1 eV. This record's values include no such further random structures.", "To scale any error here, 0.1 eV is 2% of this crystal's gap in HSE06. The tests and other runs of ours that the methods' notes cite mostly used earlier builds of the programs."], "on r²SCAN": ["Its formation energy is below zero at every Fermi level, so either the crystal takes up this defect in bulk, or a competing phase that would limit it isn't listed.", "Aligned by the mean electrostatic potential, HSE06's valence-band top lies 0.65 eV below r²SCAN's, and its conduction-band bottom 0.08 eV above r²SCAN's, whose gap is 4.35 eV with the supercell's settings. Unless it is said below, a deep level stays put while those edges move, so its depth changes by that edge's shift.", "With r²SCAN, VASP also relaxed the states that are stable or nearly so in a larger supercell, of 240 atoms whose images lie 14.4 Å apart, and corrected them likewise. That changed their energies by −0.06 eV at +1 with the hole trapped, −0.11 eV at +1 with the hole trapped in another way, −0.15 eV at 0, −0.14 eV at −1 and +0.01 eV at −2. The results include those changes, while the structures and the relaxation that follows a capture are the first cell's. Any other charge takes the change of the nearest one that was repeated without a trapped carrier. Counting from the valence-band top, the first cell alone gave (+1/0) at 0.28 eV; (0/−2) at 4.89 eV. Not all of that is settled. A still larger cell might move the formation energy by up to as much again, either way.", "At the level (+1/0) the hole is localised on and around one N (one with 3 Al and 1 Gd neighbours). Its energy is taken from the orbital that it empties, in the distorted cell with that orbital filled, since r²SCAN would spread it out, and moves with the valence-band top from r²SCAN to HSE06.", "At a charge of 0, it has 4 N at 2.20 to 2.23 Å, where B had 4 N at 1.63 to 1.71 Å. At a charge of −2, it has 4 N at 2.20 to 2.24 Å, where B had 4 N at 1.63 to 1.71 Å. At a charge of +1 the defect has the localised hole. 45% of its orbital is on one N, with 19% on one Gd and 22% in all on three more N nearby. The first N's 3 bonds to Al, of 1.84 Å, lengthen by 0.05 Å, and its bond to Gd, of 2.23 Å, lengthens by 0.08 Å.", "These energies put the crystal 135 meV per atom above its competing phases of other formulas, so it is taken as level with them, which narrows the chemical potentials' range or fixes them.", "At a charge of +1 the defect can capture an electron from the conduction-band bottom, which frees 4.90 eV. The atoms then move, by 1.2 amu^½ Å in mass-weighted distance, and give 0.63 eV to phonons, so the emission peaks at 4.27 eV. Of that relaxation, 0.23 eV is the correction for the cell's size, mostly for the ions' polarisation beyond it. The motion and its forces are only those within the cell. By the forces that set off that motion, the phonons' mean energy is 81 meV, and so the Huang–Rhys factor is 7.7. That makes the band 0.53 eV wide at half its height in the cold, and 0.56 eV at 300 K. The two states' parabolas cross 7.2 eV up, which is the classical barrier to capture without light. Any error in HSE06's gap passes into these energies. Stiff modes rule the phonons' mean energy, so the Huang–Rhys factor is a lower bound. This isn't the light of a transition within Gd's own d or f shells, which wasn't calculated. The electron is taken from its band's edge, though by this method it first traps itself in this crystal, by perhaps 0.32 eV, which would lower the zero-phonon line by as much. In our tests of an earlier version of this method in GaN, emission peaks were 0.15 to 0.9 eV too low, or 4 to 26% of its gap.", "The 4f electrons of Gd are held in the core, so any band edge, level or trapping that they would bring is left out.", "At a charge of −2, but for the move of the conduction-band bottom to HSE06's, electrons are bound hardly more deeply than in the perfect crystal, if at all, and may lie on the host. So that charge isn't counted. Whether a charge more negative than 0 is stable isn't known, since that turns on an energy that this method can't give.", "These numbers aren't settled, and are only for information. With the Fermi level at the valence-band top, the formation energy came out at 4.15 eV at a charge of −1 and 9.07 eV at −2. Counted from the valence-band top, the runs put the level (0/−2) at 4.97 eV.", "With the Fermi level at the valence-band top, the formation energy is 2.69 eV at a charge of +2. By these runs that charge is never stable, and in a larger cell the defect may not keep it.", "N₂ is taken as no richer than at 1000 K and 1 bar, and all else is at 0 K. No growth is in equilibrium with so unstable a crystal. ", "The supercell's shape and volume were held, and the strain around this Gd reaches its images, so the formation energies may be too high or too low.", "HSE06 often makes so wide a gap too narrow, by a few tenths of an eV or, in the widest, by over 2 eV, so levels may lie further from one edge or both than is given, and one just inside the true gap may be missed. The edges' error also passes into the formation energies of charged states, and of those with a shallow or localised carrier.", "The chemical potentials rest on energies at 0 K in r²SCAN, by our DFT code, of the elements, the host and any competing phases, each relaxed within its symmetry and searched for lower magnetic states in small cells. Those phases were picked from lists of known and predicted crystals by earlier calculations and learned potentials' estimates, so one may have been missed. Unmeasured cells that seem to be only the host with a little of the guest weren't counted.", "The formation energy depends only on the difference between the two chemical potentials, and other pairs may give the same.", "The potentials depend on a compound of which our lists have no measured structure. If it isn't really so stable, the defect would usually cost less.", "In our DFT code's runs too the 4f electrons of Gd were held in the core, which can put a potential that is counted from the metal some tenths of an eV off."], "on HSE06": ["Our DFT code then relaxed the perfect cell and five of the defect's structures in HSE06, on the same lattice. The perfect cell's atoms moved by up to 0.01 Å, which gained 0.01 eV, and the defect's structures were given the same moves beforehand. The valence-band top and the gap of 5.04 eV are HSE06's by our DFT code for the crystal's own cell, whose atoms were relaxed likewise, but on a k-mesh and with its symmetry kept. That narrowed the gap by 0.04 eV.", "The study in r²SCAN has these doubts. At a charge of −2, but for the move of the conduction-band bottom to HSE06's, electrons are bound hardly more deeply than in the perfect crystal, if at all, and may lie on the host. So that charge isn't counted. Whether a charge more negative than 0 is stable isn't known, since that turns on an energy that this method can't give. The hybrid started only from its structures, so a level beside a charge of −2 isn't settled here either.", "At each structure's end our DFT code searched for a lower electronic state, with the net spin free. The atoms were held in that search, so it can miss a state that is lower only once they have moved. For the states that count it found none more than 0.03 eV lower.", "With r²SCAN, VASP also relaxed the states that are stable or nearly so in a larger supercell, of 240 atoms whose images lie 14.4 Å apart, and corrected them likewise. That changed their energies by −0.06 eV at +1, −0.15 eV at 0, −0.14 eV at −1 and +0.01 eV at −2. HSE06 wasn't run in that cell, and its energies at those charges are given the same changes. Any other charge takes the change of the nearest one that was repeated without a trapped carrier. Where its own hole is spread and not trapped, that state takes the change of the one without it.", "As the Fermi level rises through the gap, the defect's charge seems to go from 0 to −2. (0/−2) isn't settled, and came out 4.81 eV above the valence-band top and 0.23 eV below the conduction-band bottom. It takes more than one electron at once (negative U), and there the charge −1 lies 0.11 eV higher. No positive state was found to be stable in the gap (though the crossing (+1/0) lies only 0.10 eV inside the valence band).", "Counting from the valence-band top, the study from r²SCAN's energies, in HSE06's gap of 5.08 eV on r²SCAN's structure, has (+1/0) at 0.19 eV; (0/−2) at 4.97 eV. That study's energy at a charge of +1 isn't plain r²SCAN's, whose self-interaction tends to spread a carrier. The trapped hole's energy is taken from its orbital, as calculated in the same structure without that carrier. Not all of that study's levels are settled.", "At a charge of 0, it has 4 N at 2.23 Å, where B had 4 N at 1.63 to 1.71 Å. At a charge of −2, it has 4 N at 2.20 to 2.24 Å, where B had 4 N at 1.63 to 1.71 Å.", "The defect's own relaxation in HSE06 gained 0.03 eV at +2, 0.01 eV at +1, 0.03 eV at 0, 0.01 eV at −1 and 0.01 eV at −2.", "The following capture's numbers are only for information, and aren't settled, since one of its two states isn't counted as stable. At a charge of −2 the defect can capture a hole from the valence-band top, which frees 4.70 eV. Of that relaxation, 0.11 eV is the correction for the cell's size, mostly for the ions' polarisation beyond it. The motion and its forces are only those within the cell. By the forces that set off that motion, the phonons' mean energy is 87 meV, and so the Huang–Rhys factor is 12. That makes the band 0.72 eV wide at half its height in the cold, and 0.74 eV at 300 K. The two states' parabolas cross 3.1 eV up, which is the classical barrier to capture without light. Any error in HSE06's gap passes into these energies. This capture is at the level (−1/−2), 4.70 eV above the valence-band top and 0.34 eV below the conduction-band bottom. That isn't among the levels above, since the state at a charge of −1 misses being stable by 0.11 eV where it comes nearest. In that state, with one unpaired electron, it has 4 N at 2.21 to 2.24 Å, where B had 4 N at 1.63 to 1.71 Å.", "The 4f electrons of Gd are held in the core, so any band edge, level or trapping that they would bring is left out. That near the conduction-band bottom, and at so high a charge, (0/−2) may not lie in the gap at all, given the error of the correction for the cell's size.", "HSE06 often makes so wide a gap too narrow, by a few tenths of an eV or, in the widest, by over 2 eV, so levels may lie further from one edge or both than is given, and one just inside the true gap may be missed."], "on DD-RSH-CAM": ["Our DFT code then relaxed the perfect cell and five of the defect's structures in DD-RSH-CAM, on the same lattice. The perfect cell's atoms hardly moved. The valence-band top and the gap of 5.89 eV are DD-RSH-CAM's by our DFT code for the crystal's own cell, whose atoms were relaxed likewise, but on a k-mesh and with its symmetry kept. That hardly changed the gap. DD-RSH-CAM's share of exact exchange falls from 100% at short range to 23% at long range, which is the inverse of the crystal's electronic permittivity, and is half way between at 0.3 Å.", "The study in r²SCAN has these doubts. At a charge of −2, but for the move of the conduction-band bottom to HSE06's, electrons are bound hardly more deeply than in the perfect crystal, if at all, and may lie on the host. So that charge isn't counted. Whether a charge more negative than 0 is stable isn't known, since that turns on an energy that this method can't give. The hybrid started only from its structures, so a level beside a charge of −2 isn't settled here either.", "At each structure's end our DFT code searched for a lower electronic state, with the net spin free. The atoms were held in that search, so it can miss a state that is lower only once they have moved. For the states that count it found none more than 0.03 eV lower.", "With r²SCAN, VASP also relaxed the states that are stable or nearly so in a larger supercell, of 240 atoms whose images lie 14.4 Å apart, and corrected them likewise. That changed their energies by −0.06 eV at +1, −0.15 eV at 0, −0.14 eV at −1 and +0.01 eV at −2. DD-RSH-CAM wasn't run in that cell, and its energies at those charges are given the same changes. Any other charge takes the change of the nearest one that was repeated without a trapped carrier. Where its own hole is spread and not trapped, that state takes the change of the one without it.", "As the Fermi level rises through the gap, the defect's charge seems to go from +1 to 0, then −2. (+1/0) lies 0.37 eV above the valence-band top and 5.52 eV below the conduction-band bottom. (0/−2) isn't settled, and came out 5.44 eV above the valence-band top and 0.46 eV below the conduction-band bottom. It takes more than one electron at once, but there the charge −1 lies 0.09 eV higher, so near that a negative U isn't shown.", "Counting from the valence-band top, the study from r²SCAN's energies, in HSE06's gap of 5.1 eV, has (+1/0) at 0.19 eV; (0/−2) at 4.97 eV. That puts (+1/0) 4.90 eV and (0/−2) 0.11 eV below HSE06's conduction-band bottom. That study's energy at a charge of +1 isn't plain r²SCAN's, whose self-interaction tends to spread a carrier. The trapped hole's energy is taken from its orbital, as calculated in the same structure without that carrier. Not all of that study's levels are settled.", "At a charge of 0, it has 4 N at 2.24 Å, where B had 4 N at 1.63 to 1.71 Å. At a charge of +1, with one unpaired electron and 59% of the atoms' spin on one N, it has 4 N at 2.21 to 2.34 Å, where B had 4 N at 1.63 to 1.71 Å. At a charge of −2, it has 4 N at 2.21 to 2.25 Å, where B had 4 N at 1.63 to 1.71 Å.", "The defect's own relaxation in DD-RSH-CAM gained 0.05 eV at +2, 0.03 eV at +1, 0.04 eV at 0, 0.02 eV at −1 and 0.03 eV at −2.", "The following capture's numbers are only for information, and aren't settled, since one of its two states isn't counted as stable. At a charge of −2 the defect can capture a hole from the valence-band top, which frees 5.35 eV. Of that relaxation, 0.13 eV is the correction for the cell's size, mostly for the ions' polarisation beyond it. The motion and its forces are only those within the cell. By the forces that set off that motion, the phonons' mean energy is 88 meV, and so the Huang–Rhys factor is 13. That makes the band 0.74 eV wide at half its height in the cold, and 0.77 eV at 300 K. The two states' parabolas cross 4.0 eV up, which is the classical barrier to capture without light. Any error in DD-RSH-CAM's gap passes into these energies. This capture is at the level (−1/−2), 5.35 eV above the valence-band top and 0.55 eV below the conduction-band bottom. That isn't among the levels above, since the state at a charge of −1 misses being stable by 0.09 eV where it comes nearest. In that state, with one unpaired electron, it has 4 N at 2.22 to 2.25 Å, where B had 4 N at 1.63 to 1.71 Å.", "The 4f electrons of Gd are held in the core, so any band edge, level or trapping that they would bring is left out.", "The search can miss holes that are trapped on separate anions, and the hybrid was given a further start for them only where its notes say so, on one choice of atoms. So a state with several holes may lie lower than any here, by some tenths of an eV or more, which would move or add levels on the valence band's side."]}, "run_times": ["HSE06 single point, with a search for lower states, in our DFT code, 2 runs (96 atoms): 156 to 284 s each on 8 vCPUs (AMD EPYC).", "HSE06 relaxation, with a search for lower states, in our DFT code, 6 runs (96 atoms): 151 to 598 s each on 8 vCPUs (AMD EPYC, Intel Xeon).", "HSE06 band edges of the host in our DFT code (16 atoms): 18 s on 16 vCPUs (AMD EPYC).", "HSE06 relaxation of the host's own cell in our DFT code (16 atoms): 50 s on 8 vCPUs (AMD EPYC).", "HSE06 band edges of the host in our DFT code (16 atoms): 128 s on 8 vCPUs (Intel Xeon).", "DD-RSH-CAM single point, with a search for lower states, in our DFT code, 2 runs (96 atoms): 243 to 412 s each on 8 vCPUs (AMD EPYC).", "DD-RSH-CAM relaxation, with a search for lower states, in our DFT code, 6 runs (96 atoms): 151 to 2,303 s each on 8 vCPUs (AMD EPYC, Intel Xeon).", "DD-RSH-CAM band edges of the host in our DFT code (16 atoms): 27 s on 16 vCPUs (AMD EPYC).", "DD-RSH-CAM relaxation of the host's own cell in our DFT code (16 atoms): 93 s on 8 vCPUs (AMD EPYC).", "DD-RSH-CAM band edges of the host in our DFT code (16 atoms): 83 s on 8 vCPUs (AMD EPYC).", "HSE06 single point of a reference in our DFT code, 2 runs (2 to 12 atoms): 19 to 35 s each on 8 vCPUs (AMD EPYC).", "r²SCAN single point, with a search for lower states, in our DFT code, 4 runs (96 atoms): 30 to 194 s each on 8 vCPUs (AMD EPYC, Intel Xeon).", "r²SCAN single point of a reference in our DFT code, 2 runs (2 to 12 atoms): 3 to 4 s each on 8 vCPUs (AMD EPYC)."]}